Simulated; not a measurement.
{"material": "amorphous Sc₀.₇La₀.₃O₁.₅ on GaN", "family": "amorphous insulators on GaN and silicon carbide", "design": {"channel": "GaN", "host": "Sc", "guest": "La", "share": 0.3, "nitrogen": 0}, "what": "one cell of amorphous Sc₀.₇La₀.₃O₁.₅", "formula": "La12Sc28O60", "method": "Quenched from the melt with the learned potential PET-MAD, which also gave the vibrations, and relaxed with its cell in r²SCAN (our DFT code). The gap with vibrations is from one snapshot, so its difference from the gap at rest is noisy. A gap is at Γ. It passes over one filled level for every 20 anions, and up to as many empty ones that are spread over fewer than ten atoms. Our DFT code is version 0.2.0, and VASP is version 6.6.1, in our patched build r10. PET-MAD gives forces in two ways, as the gradient of its energy and by a quicker direct prediction, which needn't agree with it. This cell was quenched with the gradient, and the glasses in the method's own check against measurements with the direct forces. The optical permittivity is from r²SCAN in VASP.", "check_against_measurements": {"summary": "Barriers for holes were compared with 18 photoemission values from three groups, mostly of simple oxides on GaN. A change of insulator within one group's values was 0.63 eV off, against 1.03 eV for predicting no change, but among the metal oxides alone it was hardly better than predicting no change. Barriers for electrons failed the same check (1.6 eV off, no better than no change), and oxynitrides, the interface's own dipole and the other properties are unchecked.", "properties": {"barrier for holes": {"bar": "missed, with an error in a change of 0.63 eV, where 0.5 was allowed and predicting no change gives 1.03", "least_change_taken_as_resolved": "0.65 eV"}}, "failed": {"barrier for electrons": "an error in a change of 1.63 eV, against a bar of 0.50 and 1.60 for predicting no change"}}, "known_limit": "Against 12 measured cases on GaN and SiC, ten of this method's conduction edges were within about 0.8 eV, as often high as low. MgO's was about 3 eV too low, and that of an oxide of Al and Ti 1.5 eV too high. So a change in the barrier for electrons between insulators was no better than predicting none.", "caveats": ["By our own rule, a cell is partly crystallised if its cations' strongest Bragg peak is over half a perfect crystal's. Glassy ones have 0.15 to 0.4 of it, and some lie between.", "The hybrid's gaps of these glasses can miss those of real films by about 2 eV either way. Silica's is 9.9 eV against a measured 8.9 (Afanas'ev and Stesmans, 2000), and MgO's barriers on GaN are 2.3 eV for holes and 0.1 for electrons, against a measured 1.2 and 2.8 (Supardan and colleagues, 2019)."], "quench_ps": 13.8, "partly_crystallised": false, "density_g_cm3": 4.517, "optical_permittivity_zz": 4.05, "gap_ev": {"r2scan": 4.189, "hse06": 5.247, "dielectric_dependent_pbe0": 5.965, "dielectric_dependent_pbe0_with_vibrations": 5.484}, "cations": {"La": {"anions_around": 6.5, "median_bond_angstrom": 2.44}, "Sc": {"anions_around": 5.536, "median_bond_angstrom": 2.096}}, "largest_force_left_ev_angstrom": 0.354, "structure_from_learned_potential": {"lattice_angstrom": [[11.274, 0.0, 0.0], [0.0, 11.274, 0.0], [0.0, 0.0, 11.274]], "sites_fractional": [["O", 0.9282, 0.9022, 0.1019], ["Sc", 0.3526, 0.0182, 0.1382], ["O", 0.4616, 0.3394, 0.9778], ["O", 0.4734, 0.4891, 0.5273], ["Sc", 0.0199, 0.7588, 0.4916], ["Sc", 0.5712, 0.9627, 0.9784], ["O", 0.2998, 0.2723, 0.7502], ["Sc", 0.5042, 0.2889, 0.153], ["O", 0.6586, 0.6546, 0.6257], ["O", 0.983, 0.1085, 0.466], ["La", 0.839, 0.3206, 0.2541], ["O", 0.0343, 0.2534, 0.6605], ["Sc", 0.0734, 0.2594, 0.4831], ["O", 0.5712, 0.3451, 0.7522], ["O", 0.2124, 0.8868, 0.4721], ["La", 0.0319, 0.7002, 0.835], ["La", 0.8304, 0.7907, 0.2404], ["Sc", 0.176, 0.7402, 0.2039], ["O", 0.0156, 0.1286, 0.0336], ["Sc", 0.8575, 0.0496, 0.0627], ["O", 0.2177, 0.3416, 0.0012], ["O", 0.3167, 0.6807, 0.5279], ["Sc", 0.8542, 0.2737, 0.6548], ["La", 0.1255, 0.009, 0.3423], ["O", 0.4283, 0.8562, 0.6152], ["O", 0.9024, 0.5494, 0.9354], ["O", 0.8334, 0.4632, 0.6417], ["O", 0.2152, 0.3986, 0.4536], ["O", 0.7448, 0.9271, 0.3933], ["Sc", 0.6983, 0.7901, 0.5153], ["Sc", 0.3528, 0.2129, 0.9041], ["O", 0.9878, 0.9375, 0.8181], ["La", 0.7176, 0.5449, 0.0551], ["O", 0.4999, 0.0932, 0.8534], ["O", 0.7123, 0.4537, 0.3827], ["O", 0.2719, 0.15, 0.224], ["O", 0.4245, 0.8646, 0.0436], ["O", 0.2487, 0.8069, 0.8379], ["O", 0.8319, 0.7453, 0.7848], ["Sc", 0.0975, 0.468, 0.3415], ["Sc", 0.4023, 0.7446, 0.8921], ["La", 0.0289, 0.3537, 0.8714], ["La", 0.6558, 0.2364, 0.8992], ["O", 0.4003, 0.6062, 0.7541], ["O", 0.6214, 0.6598, 0.1901], ["O", 0.0952, 0.7131, 0.0431], ["Sc", 0.4807, 0.6547, 0.6028], ["O", 0.043, 0.799, 0.315], ["Sc", 0.2998, 0.4808, 0.0811], ["Sc", 0.2495, 0.8386, 0.6534], ["O", 0.2035, 0.0127, 0.6956], ["O", 0.44, 0.9383, 0.2902], ["O", 0.8411, 0.7047, 0.4498], ["O", 0.546, 0.7359, 0.4295], ["O", 0.1143, 0.5144, 0.7969], ["O", 0.3802, 0.4074, 0.2183], ["O", 0.2626, 0.0923, 0.9951], ["Sc", 0.4795, 0.4744, 0.8459], ["La", 0.5672, 0.3023, 0.5506], ["O", 0.513, 0.115, 0.1027], ["O", 0.2318, 0.1636, 0.4717], ["O", 0.5444, 0.8508, 0.8416], ["La", 0.5261, 0.5386, 0.3381], ["O", 0.0453, 0.5804, 0.4667], ["O", 0.2054, 0.9148, 0.1694], ["Sc", 0.3737, 0.8151, 0.4209], ["O", 0.4029, 0.5878, 0.9896], ["La", 0.6126, 0.0551, 0.2956], ["Sc", 0.8119, 0.9242, 0.7785], ["O", 0.8792, 0.581, 0.197], ["Sc", 0.1319, 0.2345, 0.1167], ["O", 0.6347, 0.5496, 0.8731], ["O", 0.9444, 0.9066, 0.5729], ["O", 0.1086, 0.2838, 0.2895], ["Sc", 0.3066, 0.2735, 0.3451], ["O", 0.7459, 0.2054, 0.5149], ["O", 0.6904, 0.9327, 0.6333], ["Sc", 0.851, 0.5232, 0.4764], ["O", 0.8546, 0.0912, 0.6932], ["Sc", 0.8184, 0.0368, 0.5203], ["O", 0.7398, 0.0222, 0.9224], ["O", 0.1625, 0.5464, 0.1914], ["O", 0.3514, 0.7137, 0.2658], ["O", 0.4737, 0.1158, 0.5978], ["O", 0.1104, 0.7251, 0.6464], ["Sc", 0.0255, 0.0364, 0.669], ["Sc", 0.0058, 0.5513, 0.0851], ["Sc", 0.528, 0.9734, 0.7019], ["La", 0.1231, 0.9417, 0.9741], ["O", 0.7887, 0.1309, 0.2036], ["La", 0.2152, 0.5311, 0.6186], ["O", 0.6656, 0.3553, 0.121], ["O", 0.9887, 0.3701, 0.0959], ["O", 0.8327, 0.2971, 0.8289], ["O", 0.9484, 0.3789, 0.4219], ["Sc", 0.5026, 0.7938, 0.1876], ["Sc", 0.3038, 0.1427, 0.6323], ["O", 0.4952, 0.247, 0.338], ["Sc", 0.7581, 0.5883, 0.7521], ["O", 0.6477, 0.9034, 0.1437]]}, "structure_after_r2scan": {"lattice_angstrom": [[11.337, 0.43, 0.417], [0.43, 11.251, -0.411], [0.417, -0.411, 11.247]], "sites_fractional": [["O", 0.9338, 0.9815, 0.0951], ["Sc", 0.3407, 0.9982, 0.1452], ["O", 0.4926, 0.3166, 0.9696], ["O", 0.44, 0.4696, 0.5112], ["Sc", 0.0144, 0.7757, 0.4896], ["Sc", 0.573, 0.946, 0.9765], ["O", 0.2917, 0.22, 0.7896], ["Sc", 0.5499, 0.2641, 0.1407], ["O", 0.675, 0.6555, 0.6109], ["O", 0.9784, 0.11, 0.4983], ["La", 0.8254, 0.2937, 0.2961], ["O", 0.0026, 0.2668, 0.679], ["Sc", 0.058, 0.2714, 0.4869], ["O", 0.6305, 0.3648, 0.726], ["O", 0.2101, 0.855, 0.4418], ["La", 0.9991, 0.6376, 0.7982], ["La", 0.862, 0.8204, 0.1821], ["Sc", 0.1987, 0.7357, 0.2736], ["O", 0.0101, 0.194, 0.011], ["Sc", 0.8565, 0.1112, 0.0004], ["O", 0.2318, 0.3294, 0.0265], ["O", 0.3494, 0.7064, 0.5717], ["Sc", 0.8265, 0.3335, 0.7405], ["La", 0.1098, 0.0145, 0.3402], ["O", 0.3857, 0.9352, 0.5957], ["O", 0.9745, 0.4887, 0.936], ["O", 0.844, 0.5086, 0.7056], ["O", 0.1805, 0.3878, 0.394], ["O", 0.759, 0.9147, 0.3831], ["Sc", 0.7124, 0.7884, 0.4948], ["Sc", 0.3543, 0.181, 0.9448], ["O", 0.9516, 0.0091, 0.8386], ["La", 0.7737, 0.4902, 0.0525], ["O", 0.4759, 0.0481, 0.8568], ["O", 0.6953, 0.4405, 0.4407], ["O", 0.2541, 0.1471, 0.2404], ["O", 0.4343, 0.8435, 0.0389], ["O", 0.2634, 0.8115, 0.8266], ["O", 0.818, 0.7617, 0.8154], ["Sc", 0.0571, 0.4906, 0.3241], ["Sc", 0.4028, 0.7323, 0.8904], ["La", 0.107, 0.3256, 0.8478], ["La", 0.6231, 0.1831, 0.8186], ["O", 0.487, 0.604, 0.7602], ["O", 0.6266, 0.6327, 0.1722], ["O", 0.0341, 0.7301, 0.9975], ["Sc", 0.5048, 0.6186, 0.5851], ["O", 0.0177, 0.8318, 0.3178], ["Sc", 0.3188, 0.4651, 0.0906], ["Sc", 0.232, 0.844, 0.6559], ["O", 0.1683, 0.0216, 0.6831], ["O", 0.4452, 0.927, 0.2909], ["O", 0.8681, 0.6829, 0.4739], ["O", 0.5577, 0.732, 0.4405], ["O", 0.1464, 0.4833, 0.7292], ["O", 0.4052, 0.3877, 0.2151], ["O", 0.2465, 0.0701, 0.0144], ["Sc", 0.5208, 0.4704, 0.8667], ["La", 0.5716, 0.2925, 0.531], ["O", 0.4875, 0.0956, 0.0912], ["O", 0.2409, 0.1941, 0.498], ["O", 0.5573, 0.8189, 0.824], ["La", 0.5389, 0.5256, 0.3099], ["O", 0.1215, 0.6334, 0.4061], ["O", 0.2078, 0.8873, 0.1735], ["Sc", 0.3917, 0.8245, 0.4296], ["O", 0.3898, 0.572, 0.9758], ["La", 0.62, 0.0396, 0.2818], ["Sc", 0.8181, 0.9238, 0.7654], ["O", 0.8924, 0.6163, 0.1725], ["Sc", 0.1095, 0.2408, 0.1377], ["O", 0.6547, 0.556, 0.9139], ["O", 0.9253, 0.9212, 0.6026], ["O", 0.0224, 0.2062, 0.3005], ["Sc", 0.3222, 0.2648, 0.3446], ["O", 0.7297, 0.1685, 0.4222], ["O", 0.6886, 0.9273, 0.6288], ["Sc", 0.8121, 0.5306, 0.5348], ["O", 0.7958, 0.1496, 0.6781], ["Sc", 0.8084, 0.0444, 0.5187], ["O", 0.7191, 0.0202, 0.9052], ["O", 0.181, 0.5725, 0.1751], ["O", 0.3795, 0.6966, 0.2832], ["O", 0.5025, 0.131, 0.6359], ["O", 0.1007, 0.7292, 0.6397], ["Sc", 0.9996, 0.078, 0.6769], ["Sc", 0.0381, 0.5734, 0.0746], ["Sc", 0.5184, 0.9535, 0.6987], ["La", 0.1078, 0.9285, 0.97], ["O", 0.7238, 0.161, 0.1458], ["La", 0.2292, 0.5416, 0.5568], ["O", 0.664, 0.3878, 0.1862], ["O", 0.011, 0.4027, 0.1764], ["O", 0.7937, 0.2869, 0.9036], ["O", 0.9453, 0.4139, 0.448], ["Sc", 0.5164, 0.7754, 0.1756], ["Sc", 0.3115, 0.116, 0.635], ["O", 0.5009, 0.2232, 0.3355], ["Sc", 0.6799, 0.6683, 0.7866], ["O", 0.6521, 0.8808, 0.1246]]}, "run_times": ["r²SCAN and HSE06 on the channel's crystal in our DFT code (4 atoms): 11 s on 16 vCPUs (Intel Xeon).", "melt and quench of the insulator on the channel with PET-MAD, 10 runs (277 atoms): 1,142 to 1,616 s each on 16 vCPUs (AMD EPYC).", "r²SCAN relaxation of the stack in our DFT code, 10 runs (367 atoms): 373 to 1,009 s each on 16 vCPUs (AMD EPYC, Intel Xeon).", "melt, quench and vibrations of the glass with PET-MAD, on its energy's gradient, 6 runs (100 atoms): 1,749 to 1,962 s each on 4 vCPUs (Intel Xeon).", "r²SCAN relaxation of the glass in our DFT code, 6 runs (100 atoms): 109 to 480 s each on 16 vCPUs (AMD EPYC).", "levels of the glass in our DFT code, once with HSE06 and twice with dielectric-dependent PBE0, 6 runs (100 atoms): 213 to 398 s each on 16 vCPUs (AMD EPYC, Intel Xeon)."]}